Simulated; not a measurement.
{"formula": "Ba2LaTaO6", "space_group": "C2/m", "property": "point defect", "of": {"defect": "N on O's site", "site": ["O", "8j", 0.0394, 0.269, 0.3145]}, "method": {"name": "HSE06 supercell at one k-point, with the atoms held where r²SCAN left them after a search in PBEsol, and corrected for its size", "program": "VASP 6.6.1, with our DFT code for the band gap and the permittivities, and pydefect 0.10.1 for the correction"}, "notes": ["In such a compound of Ta, HSE06's gap may be too wide as well as too narrow, and the levels' depths err with it.", "The remaining notes are on the crystal's structure and ground state.", "In a wide-gap oxide of Ti, V, Nb, Ta, Mo or W, the gap in r²SCAN is typically 0 to 15% below the measured edge of absorption, by our tests."], "caution": "Some of these results are doubtful; see the notes after them.", "structure": {"cell": {"a": 10.533, "b": 6.094, "c": 6.169, "beta": 125.14}, "sites": [["Ba", "4i", 0.2479, 0, 0.7412], ["La", "2a", 0, 0, 0], ["Ta", "2d", 0, 0.5, 0.5], ["O", "4i", 0.2738, 0, 0.2023], ["O", "8j", 0.0394, 0.269, 0.3145]], "relaxed_in": "r²SCAN", "starting_structure": "a calculated one from the Materials Project"}, "values": {"host_band_gap_eV": 5.1, "stable_charges": [3, 2, 1, -1], "further_charges_may_be_stable": true, "transition_levels": [{"charges": "+3/+2", "above_valence_band_eV": 1.39, "below_conduction_band_eV": 3.7}, {"charges": "+2/+1", "above_valence_band_eV": 1.96, "below_conduction_band_eV": 3.14}, {"charges": "+1/-1", "above_valence_band_eV": 2.11, "below_conduction_band_eV": 2.99}]}, "ground_state": {"method": "r²SCAN", "program": "our DFT code", "energy_above_hull_meV_per_atom": 0, "magnetic_order": "none"}, "notes_on_the_results": {"notes": ["Charges from +3 to −1 were calculated, in a supercell of 60 atoms whose images lie 10.5 Å apart. There, at one mean-value k-point, away from Γ, VASP relaxed 16 defect structures with PBEsol, and then, with r²SCAN, the best at each charge that the defect held. A relaxation stops, often at its first step in the second functional, once it is predicted to gain under 4 meV more in the first or 8 meV in the second, and that gain is counted. One that runs out of steps may have up to 50 meV left. The size correction (after Kumagai and Oba) uses a static permittivity of 30 to 48 by axis. Of two sites it is on the one that is lowest at a charge of −1, by 0.05 eV in PBEsol. Its other charges were started only there, and on another site its levels may differ.", "VASP then ran HSE06 on five of the defect's structures and on the perfect cell, with the atoms held. Those are the states that were stable in r²SCAN or might become so, and the hybrid hasn't tested any other charge. The valence-band top is the perfect cell's highest level, moved by r²SCAN's step from its k-point to the true top, and the gap of 5.1 eV is HSE06's by our DFT code. These values leave out spin–orbit coupling, which hardly changes the ground state's gap.", "As the Fermi level rises through the gap, the defect's charge goes from +3 to +2, then +1, then −1. (+3/+2) lies 1.39 eV above the valence-band top and 3.70 eV below the conduction-band bottom. (+2/+1) lies 1.96 eV above the valence-band top and 3.14 eV below the conduction-band bottom. (+1/−1) lies 2.11 eV above the valence-band top and 2.99 eV below the conduction-band bottom. It takes more than one electron at once (negative U), and there the charge 0 lies 0.12 eV higher.", "Counting from the valence-band top, the study from r²SCAN's energies, in the same gap, has (+3/+2) at 1.24 eV; (+2/+1) at 1.91 eV; (+1/−1) at 2.05 eV.", "At a charge of −1, it has 1 Ta at 1.91 Å, 1 La at 2.39 Å and 2 Ba at 2.84 Å, where O had 1 Ta at 2.00 Å, 1 La at 2.39 Å and 2 Ba at 2.79 to 2.83 Å. At a charge of +1, it has 1 O at 1.52 Å, 1 Ta at 2.05 Å, 1 La at 2.52 Å and 1 Ba at 2.69 Å, where O had 1 Ta at 2.00 Å, 1 La at 2.39 Å and 2 Ba at 2.79 to 2.83 Å (of which 1 Ba is now 3.60 Å away), and lies 0.8 Å off the site, and one O atom has moved 0.8 Å towards the defect's site. At a charge of +2, with one unpaired electron and 65% of the atoms' spin on one N, it has 1 O at 1.38 Å, 1 Ta at 2.13 Å and 1 Ba at 2.73 Å, where O had 1 Ta at 2.00 Å, 1 La at 2.39 Å and 2 Ba at 2.79 to 2.83 Å (of which 1 Ba is now 3.63 Å away and 1 La is now 2.70 Å away), and lies 0.8 Å off the site, and one O atom has moved 0.8 Å towards the defect's site. At a charge of +3, it has 2 O at 1.47 Å and 1 Ta at 2.07 Å, where O had 1 Ta at 2.00 Å, 1 La at 2.39 Å and 2 Ba at 2.79 to 2.83 Å (of which 2 Ba are now 3.33 to 4.11 Å away and 1 La is now 2.80 Å away), and lies 1.1 Å off the site, and 2 O atoms have moved 0.7 to 0.8 Å towards the defect's site.", "No charge more positive than +3 was calculated, though it may reach one, so a level may be missing. Only the nearest neighbours are listed, so longer bonds may be left out."], "on_the_method": {"known_error": "Only two deep acceptors' levels were checked, which were 0.06 and 0.13 eV deeper than measured."}}, "run_times": {"this_property": ["Our DFT code, r²SCAN single point (10 atoms, 60 k-points): 7 s on 4 vCPUs (AMD EPYC).", "Our DFT code, HSE06 single point with band energies (10 atoms, 3×3×3 k-mesh, bands at 8 k-points): 31 s on 16 vCPUs (AMD EPYC).", "Our DFT code, r²SCAN single point with band energies (10 atoms, 5×5×5 k-mesh, bands at 4 k-points): 15 s on 4 vCPUs (Intel Xeon).", "Our DFT code, r²SCAN DFPT Γ-point phonons, permittivity and Born charges with their ground state (10 atoms, 60 k-points, further k-points of its own for the field's response): 18 s on 16 vCPUs (AMD EPYC).", "pydefect, finite-size charge corrections, 21 runs: 2 to 3 s each on 4 vCPUs, summing to 48 s.", "Its runs, timed or not, include those on the perfect crystal, and the semilocal search for the defect's structures."]}}